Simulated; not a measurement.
{"formula": "Ag4ZnF6", "space_group": "P4/mnc", "property": "relaxed structure and formation energy", "method": {"name": "r²SCAN", "program": "dft", "known_error": "On oxides and halides in our tests, it missed measured formation enthalpies by 0.07 eV per atom and volumes by 1% on average. Its competing phases and elements may have used any of our builds. Put on one zero, their energies agreed within 0.13 meV per atom in nine of ten, but about one magnetic run in fifty ended in another state."}, "notes": ["A learned potential took the relaxation's first steps, and DFT finished it. No distortion of lower symmetry was looked for, except any that an order of spins or orbitals brings, so the crystal may be unstable against one.", "The hull is built from a list of measured and predicted phases of these elements, in the same method. Most of those were relaxed by a learned potential and then loosely by DFT, which in a few left the potential's cell as it was.", "In our tests the cohesive energies of 22 transition metals missed by 0.4 eV per atom on average, and a compound carries its elements' errors in proportion.", "A label such as F1 counts that element's sites, in the structure's order.", "The formation energy is relative to fcc Ag, hcp Zn and F₂ molecules.", "Our list of phases has no other structure of this formula, so none was compared.", "r²SCAN puts Cu's and Ag's filled d levels too high, so such a compound's gap is typically 1 to 2 eV too narrow, and can close."], "structure": {"cell": {"a": 6.556, "c": 7.083}, "sites": [["Ag", "8g", 0.1509, 0.6509, 0.25], ["Zn", "2a", 0, 0, 0], ["F", "4e", 0, 0, 0.2787], ["F", "8h", 0.1049, 0.2964, 0]], "relaxed_in": "r²SCAN", "before_relaxation": {"source": "a calculated one from the Alexandria database", "space_group": "P4/mnc", "cell": {"a": 6.698, "c": 7.297}, "sites": [["Ag", "8g", 0.1527, 0.6527, 0.25], ["Zn", "2a", 0, 0, 0], ["F", "4e", 0, 0, 0.2771], ["F", "8h", 0.0989, 0.296, 0]]}}, "values": {"formation_energy_eV_per_atom": -1.5, "energy_above_hull_meV_per_atom": 54, "cohesive_energy_eV_per_atom": 3.16, "band_gap_eV": 1.12, "gap_is_direct": true, "least_direct_gap_eV": 1.12, "density_g_per_cm3": 6.66, "volume_Å3_per_atom": 13.84, "magnetic_order": "none", "dimensions_of_bonding": 3, "is_polar": false, "nearest_neighbours_Å": {"Zn–F": 1.97, "Ag–F": 2.46}, "neighbours": {"Ag": "8 F (6 at 2.46 to 2.57 and 2 at 2.94 Å) and 1 Ag at 2.80 Å", "Zn": "6 F (2 at 1.97 and 4 at 2.06 Å) [ZnF₆ octahedron]", "F1": "1 Zn at 1.97 Å and 4 Ag at 2.50 Å", "F2": "1 Zn at 2.06 Å and 6 Ag (2 at 2.46, 2 at 2.57 and 2 at 2.94 Å)"}, "shortest_distances_of_other_pairs_Å": {"Ag–Zn": 3.06}, "lowest_mixture_of_other_formulas": [{"formula": "Ag2ZnF4", "space_group": "Pbam", "share_of_atoms": 0.636, "formation_energy_eV_per_atom": -1.78, "structure_is_from": "OQMD"}, {"formula": "AgF", "space_group": "P6_3/mmc", "share_of_atoms": 0.364, "formation_energy_eV_per_atom": -1.159, "structure_is_from": "our own calculations"}], "energy_above_that_mixture_meV_per_atom": 54}, "notes_on_the_results": {"notes": ["Through its 8 F, Ag shares faces with 7 Ag and 2 Zn, edges with 2 Ag, and corners with 10 Ag and 2 Zn. Through its 6 F, Zn shares faces with 8 Ag, and corners with 8 Ag.", "The AgF in the mixture lies 20 meV per atom below a measured form, which is in space group Fm-3m (COD 9008598).", "No lower state came from starting with parallel or opposed spins.", "The band gap is direct, at Γ."]}, "run_times": {"relaxation_and_ground_state": ["The learned potential PET-MAD, first guess at the structure, which DFT may not use (22 atoms): 13 s on 4 vCPUs (AMD EPYC).", "r²SCAN single point, 4 runs (22 atoms): from 8 s (3×3×3 k-mesh, light settings) to 23 s (128 k-points) on 4 vCPUs, summing to 63 s.", "r²SCAN relaxation (22 atoms, 36 k-points, 5 steps): 16 s on 4 vCPUs (Intel Xeon).", "r²SCAN single point with band energies (22 atoms, 36 k-points, bands at 42 k-points): 8 s on 16 vCPUs (AMD EPYC).", "r²SCAN single point with band energies (22 atoms, 36 k-points, bands at 3 k-points): 11 s on 4 vCPUs (AMD EPYC).", "Together these used 9.0 vCPU-minutes."]}}